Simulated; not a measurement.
{"series": "Guests put into the same voids of amorphous TaB₂, in which only the guest changes", "guest": "Zn", "host": "amorphous TaB₂", "what": "One extra Zn atom, put in turn into each cell's roomiest void and the roomiest that lies 4.5 Å or more from that, and the lowest way that was found out of the place in which it comes to rest. That can be the site of a host atom, which it has pushed away. These are single hops, often uphill or with neighbours moving too, and not a path across the film.", "method": "Plane-wave PAW DFT in our DFT code, in neutral cells at the host's own lattice, with a Gaussian smearing of 0.1 eV and no vibrational terms. r²SCAN relaxed the atoms to about 0.025 eV/Å, and ran climbing-image elastic bands to 0.06, at the one k-point (¼, ¼, ¼) and without the program's default test that a top has only one unstable direction. Its energies are single points with a search for lower electronic states, on a shifted 2×2×2 mesh, with a smooth cutoff centred on 510 eV, and are extrapolated to no smearing. PBEsol and RPBE have the same structures, scaled to the host's volume in that functional, with no relaxation or search of their own, so a very low barrier can come out negative. They start from r²SCAN's state, or for a foreign guest from V to Ni afresh, with a moment on it.", "search": "The learned potential PET-MAD-S 1.6 let the guest fall, up to six times, to any lower state that it found within 2 Å or behind a barrier under 0.3 eV. It then pulled it in up to 16 directions until it rested in a well 2 Å or more away, and relaxed up to six of those paths. r²SCAN ran up to four of the lowest. From r²SCAN's start, another learned potential then made bands to up to 32 points around the guest, and r²SCAN ran up to three of the lowest. Where r²SCAN met a lower start, both searches proposed again from there, for up to six rounds in all. r²SCAN's lowest band from the last start that moves the guest 1.8 Å or more is given, with any that ends in a well preferred. In 1 of the voids a like guest's result pointed to a much lower path or site, so its path, or its whole structure with this guest in its place, was tried too, with more rounds from any lower start. ", "definitions": "The solution energy is the cell's with the guest, less the host's and that of an atom of the guest's element. Where the host relaxed to a lower state once the guest was taken out, that state is the reference (host_settled_by_eV). The barrier is the path's top over its start, and the top over the element is the sum of those two. Any settling of the glass along the path counts in its top and end. An element's reference is its crystal, relaxed in each functional: hexagonal close-packed Zn. A rate is (kT/h) exp(−barrier/kT), with that prefactor assumed, for a guest that is already at the start. It ignores the hop back, and so is no rate of diffusion. Neighbours lie within 0.45 Å of the sum of the two covalent radii. Charges and volumes are Bader's, and are null where the program warned of unstable basins at or beside the guest, and for Be, whose charges proved erratic. Moments are Hirshfeld's, and in a host that is otherwise no magnet a small one on the cell alone may be an artefact. atoms_near lists those within 3.6 Å of the guest, by their x, y and z from it in Å. band is at the one k-point, and gives each image's distance of the guest from its start in Å, and its energy in eV. Of the other bands, an unfinished one was usually stopped as too high, so its top is no saddle, and one to no well ends under 0.05 eV below its top. band's_warnings are the program's own codes. estimated_change_at_a_relaxed_volume_eV comes from the pressures and the bulk modulus, and isn't included in any value.", "lab_check": "This missed its check. It rests on three loose measurements of Cu's activation energy, with a mark of 25% on average. The last probably includes the energy of solution, and our mean top over the element is 58% under it. We found no value that we could use for amorphous Ta–N, Ta–Si–N, Ti–Si–N, W–N or a carbide. In 32 scored cases in metallic glasses the same barrier was on average 53% off, and too low in all. So these single hops' barriers and rates shouldn't be taken for those of long-range diffusion. No solution energy was checked.", "known_errors": "Sites differ, so in nitrides and carbides a case's mean solution energy has a standard error of about 0.24 eV (34% of its typical size), and its mean barrier one of 0.23 eV (18%). In other hosts those are 0.16 eV (26%) and 0.18 eV (16%). A missed path leaves a barrier too high, and a missed site leaves a solution energy too high and usually its barrier too low. A settling of the glass that no run exposed counts as binding, and leaves a solution energy too low. The later rounds of the search lowered the first round's top by over 0.1 eV in 161 of 791 voids. In 5% of hops the motion across the top is chiefly the host's, so the barrier of the guest's own step may differ. In 15 cases, a search twice as hard from another seed moved 90 solution energies by a mean of 0.24 eV (31% of their mean size): 22 down and 14 up by over 0.1 eV, and at worst by 2.0. It moved 88 barriers by a mean of 0.29 eV (22% of their mean size): 22 down and 24 up by over 0.1 eV, and at worst by 2.5. It moved those 15 cases' mean barriers by a mean of 0.16 eV (12% of their mean size). Going from the one k-point to the mesh moved 1309 barriers of voids and vacancies by a mean of 0.05 eV (5% of their mean size), and a 3×3×3 mesh then moved 16 voids' barriers by a mean of 0.02 eV (1% of their mean size). VASP's r²SCAN, on the same structures, differed from 23 barriers by a mean of 0.005 eV (0.5% of their mean size). The test of a top's order left 13 voids' barriers unchanged, 12 of them in metallic glasses. Three more, in trial cells of nitrides, gave no comparison, as the repeat found a lower start. No larger cell was tried.", "the_host": {"cells": "3 periodic cells with no surface, chosen from four or five for a low energy and no strong Bragg peak, though so small a cell can be partly ordered or demixed. Learned potentials quenched them from the melt (NEP89, under 1 GPa, at about 40 K/ps). The learned PET-MAD-S 1.6 annealed each briefly and kept whichever of 520 or more local disturbances, swaps of unlike atoms among them, lowered it, and r²SCAN relaxed it to about zero stress. Such a glass can still settle further, and a deposited film can be more porous, less pure or crystalline.", "atoms_in_a_cell": {"B": 80, "Ta": 40}, "in_r²SCAN_without_spin": {"density_g_cm3": 11.28, "one_cell's_rough_bulk_modulus_GPa": 250, "states_at_the_Fermi_level_per_eV_and_atom": 0.24, "mean_Bader_charges_e": {"B": -0.72, "Ta": 1.44}}}, "over_the_voids": {"solution_energy_eV": {"count": 6, "mean": {"r²SCAN": 1.2, "PBEsol": 0.98, "RPBE": 1.28}, "r²SCAN's_range": [0.53, 1.8], "r²SCAN's_standard_error": 0.19, "methods'_agreement_beyond_0.05_eV": {"on_each_member's_sign": {"agree": 6, "disagree": 0}, "on_each_pair's_order": {"agree": 14, "disagree": 1}}}, "barrier_eV": {"count": 6, "mean": {"r²SCAN": 1.72, "PBEsol": 1.76, "RPBE": 1.61}, "r²SCAN's_range": [0.73, 2.3], "r²SCAN's_standard_error": 0.25, "methods'_agreement_beyond_0.05_eV": {"on_each_member's_sign": {"agree": 6, "disagree": 0}, "on_each_pair's_order": {"agree": 14, "disagree": 0, "too_close_to_tell": 1}}}, "top_over_the_element_eV": {"count": 6, "mean": {"r²SCAN": 2.92, "PBEsol": 2.74, "RPBE": 2.88}, "r²SCAN's_range": [2.53, 3.66], "r²SCAN's_standard_error": 0.18, "methods'_agreement_beyond_0.05_eV": {"on_each_member's_sign": {"agree": 6, "disagree": 0}, "on_each_pair's_order": {"agree": 11, "disagree": 2, "too_close_to_tell": 2}}}}, "voids": [{"cell": 1, "solution_energy_eV": {"r²SCAN": 1.36, "PBEsol": 1.05, "RPBE": 1.41}, "barrier_eV": {"r²SCAN": 2.3, "PBEsol": 2.33, "RPBE": 2.22}, "top_over_the_element_eV": {"r²SCAN": 3.66, "PBEsol": 3.38, "RPBE": 3.63}, "end_over_start_eV": {"r²SCAN": 1.47, "PBEsol": 1.61, "RPBE": 1.43}, "log10_of_the_hop's_rate_per_s": {"100 °C": {"r²SCAN": -18.2, "PBEsol": -18.6, "RPBE": -17.1, "spread": 1.5}, "400 °C": {"r²SCAN": -4.1, "PBEsol": -4.3, "RPBE": -3.5, "spread": 0.8}}, "in_r²SCAN": {"start's_distance_from_the_void_Å": 1.2, "at_the_start": {"neighbours": {"B": {"count": 5, "shortest_Å": 2.09, "mean_Å": 2.14}, "Ta": {"count": 5, "shortest_Å": 2.52, "mean_Å": 2.82}}, "charge_e": 0.4, "volume_Å³": 10.1, "moment_μB": 0.0, "atoms_near": "B -1.91 -0.58 -0.62; B -1.81 0.93 0.54; B -0.71 0.69 1.86; B 1.70 -1.33 0.19; B 2.18 0.37 0.14; Ta 1.49 -0.36 -2.00; B 1.70 1.53 1.34; Ta -0.23 -2.67 -0.43; Ta 1.20 -0.69 2.37; B -1.00 2.31 1.22; B 0.28 1.88 -2.14; Ta -2.03 -1.30 1.71; B 0.67 2.87 1.04; Ta -2.17 1.30 -1.91; B -0.24 0.63 -3.18; B -3.31 0.36 -0.14; Ta 2.08 2.55 -0.81; B 2.05 -2.54 -0.96; B -0.07 -2.64 2.20; Ta -1.43 -1.44 -2.84; B -0.90 -0.01 3.40"}, "host_atoms_displaced_over_1_Å_at_the_start": {}, "rise_in_the_cell's_pressure_on_insertion_GPa": 1.7, "estimated_change_at_a_relaxed_volume_eV": {"solution_energy": -0.04, "barrier": -0.09}, "at_the_top": {"neighbours": {"B": {"count": 2, "shortest_Å": 1.92, "mean_Å": 1.98}, "Ta": {"count": 4, "shortest_Å": 2.39, "mean_Å": 2.54}}, "charge_e": -0.09, "volume_Å³": 12.1, "moment_μB": 0.0, "atoms_near": "B -1.58 -0.14 1.09; B 0.29 1.21 -1.62; Ta 2.35 0.28 -0.29; B 0.76 2.35 -0.49; Ta 0.24 -2.22 1.19; Ta -1.79 1.79 -0.32; Ta -1.75 -1.40 -1.51; B 1.51 -2.09 -0.83; B -1.28 1.29 2.11; B 2.11 -0.84 1.80; B -1.26 1.11 -2.51; B 0.46 -2.07 -2.36; B 2.50 0.82 1.85; B 2.53 -2.05 0.69; B -2.90 0.87 1.54; B -1.50 -3.09 -0.01; B -2.78 0.60 -2.01; Ta 0.59 0.08 -3.51; B -0.16 1.15 3.40"}, "moving_most_across_the_top": "the guest", "at_the_end": {"neighbours": {"B": {"count": 4, "shortest_Å": 2.1, "mean_Å": 2.17}, "Ta": {"count": 5, "shortest_Å": 2.49, "mean_Å": 2.66}}, "charge_e": -0.01, "volume_Å³": 11.4, "moment_μB": 0.0}, "jump_Å": 2.67, "neighbours_left_behind": 6, "other_atoms_that_moved_over_1_Å": ["Ta 1.4", "B 1.2"], "band": [[0.0, 0.0], [0.0, 0.29], [0.2, 0.23], [0.7, 0.83], [1.2, 1.88], [1.8, 2.28], [2.3, 1.75], [2.7, 1.29]], "other_bands'_tops_eV": ["2.28", "2.33", "2.35", "2.86 (unfinished)"], "proposed_paths_that_gave_no_band": 2, "moved_with_spin": false, "rise_in_the_cell's_pressure_from_start_to_top_GPa": 1.32}}, {"cell": 1, "doubts": ["Some of these results are doubtful; see the notes after them."], "solution_energy_eV": {"r²SCAN": 1.57, "PBEsol": 1.16, "RPBE": 1.6}, "barrier_eV": {"r²SCAN": 1.21, "PBEsol": 1.29, "RPBE": 1.07}, "top_over_the_element_eV": {"r²SCAN": 2.78, "PBEsol": 2.45, "RPBE": 2.68}, "end_over_start_eV": {"r²SCAN": 0.39, "PBEsol": 0.52, "RPBE": 0.32}, "log10_of_the_hop's_rate_per_s": {"100 °C": {"r²SCAN": -3.5, "PBEsol": -4.5, "RPBE": -1.6, "spread": 2.9}, "400 °C": {"r²SCAN": 4.1, "PBEsol": 3.5, "RPBE": 5.1, "spread": 1.6}}, "in_r²SCAN": {"start's_distance_from_the_void_Å": 0.4, "at_the_start": {"neighbours": {"B": {"count": 8, "shortest_Å": 2.09, "mean_Å": 2.24}, "Ta": {"count": 5, "shortest_Å": 2.81, "mean_Å": 2.9}}, "charge_e": 0.68, "volume_Å³": 9.1, "moment_μB": 0.0}, "host_atoms_displaced_over_1_Å_at_the_start": {}, "rise_in_the_cell's_pressure_on_insertion_GPa": 1.07, "estimated_change_at_a_relaxed_volume_eV": {"solution_energy": -0.01, "barrier": -0.05}, "at_the_top": {"neighbours": {"B": {"count": 6, "shortest_Å": 2.06, "mean_Å": 2.31}, "Ta": {"count": 4, "shortest_Å": 2.62, "mean_Å": 2.67}}, "charge_e": 0.29, "volume_Å³": 10.9, "moment_μB": 0.0, "atoms_near": "B 0.29 -0.31 -2.01; B 1.50 -1.25 1.00; B -0.19 0.32 2.34; B -1.51 -0.61 1.75; B -2.38 -0.41 0.20; B 0.04 -1.51 1.92; Ta 2.44 -0.24 -0.93; Ta -1.46 1.94 1.09; Ta -1.68 0.86 -1.92; Ta 1.48 1.71 1.50; B -1.94 -1.50 -1.21; B -0.39 2.61 -0.97; B -0.82 -2.87 -1.18; B 1.29 -1.51 -2.59; B 1.68 2.86 -0.36; B 3.02 -0.64 1.41; Ta -2.06 -2.67 0.82; B 0.22 3.49 0.35; Ta 0.98 -3.44 0.27"}, "moving_most_across_the_top": "B, 2.8 Å from the guest", "at_the_end": {"neighbours": {"B": {"count": 5, "shortest_Å": 2.02, "mean_Å": 2.28}, "Ta": {"count": 5, "shortest_Å": 2.54, "mean_Å": 2.73}}, "charge_e": 0.15, "volume_Å³": 11.3, "moment_μB": 0.0}, "jump_Å": 2.3, "neighbours_left_behind": 8, "other_atoms_that_moved_over_1_Å": ["B 2.3", "B 2.2"], "band": [[0.0, 0.0], [0.5, 0.31], [0.7, 0.58], [0.8, 0.71], [0.9], [0.9, 0.61], [0.9, -0.05], [1.0, -0.05], [1.2, 0.14], [1.8, 0.24], [2.3, 0.2]], "band's_warnings": ["neb_end_point"], "other_bands'_tops_eV": ["1.50 (unfinished)", "1.52 (unfinished)", "1.87 (unfinished)", "2.09 (unfinished)"], "moved_with_spin": false, "rise_in_the_cell's_pressure_from_start_to_top_GPa": 1.17}, "notes_on_the_results": {"doubts": ["The motion across the top is chiefly that of other atoms, so the barrier of the hopping atom's own step may differ."]}}, {"cell": 2, "solution_energy_eV": {"r²SCAN": 1.8, "PBEsol": 1.57, "RPBE": 1.89}, "barrier_eV": {"r²SCAN": 0.73, "PBEsol": 0.78, "RPBE": 0.67}, "top_over_the_element_eV": {"r²SCAN": 2.53, "PBEsol": 2.36, "RPBE": 2.56}, "end_over_start_eV": {"r²SCAN": 0.3, "PBEsol": 0.53, "RPBE": 0.36}, "log10_of_the_hop's_rate_per_s": {"100 °C": {"r²SCAN": 3.0, "PBEsol": 2.3, "RPBE": 3.8, "spread": 1.5}, "400 °C": {"r²SCAN": 7.6, "PBEsol": 7.3, "RPBE": 8.1, "spread": 0.8}}, "in_r²SCAN": {"start's_distance_from_the_void_Å": 0.3, "at_the_start": {"neighbours": {"B": {"count": 6, "shortest_Å": 2.02, "mean_Å": 2.2}, "Ta": {"count": 5, "shortest_Å": 2.58, "mean_Å": 2.72}}, "charge_e": 0.2, "volume_Å³": 10.2, "moment_μB": 0.0, "atoms_near": "B -1.54 0.31 1.27; B 1.25 -1.54 0.79; B -2.09 -0.29 -0.42; B 0.70 1.48 -1.40; B 1.95 0.11 1.30; B 1.72 1.60 0.22; Ta 2.15 -0.59 -1.31; Ta -0.45 -2.53 -0.60; Ta -1.67 2.06 -0.57; Ta 0.20 1.80 2.11; Ta -0.81 0.15 -2.77; B -1.07 -2.30 1.72; B 0.64 2.98 -0.48; B -3.06 0.78 0.77; B -2.10 1.92 1.68; B 1.84 -2.89 -0.14; B 0.53 -1.86 -2.90; Ta 1.17 -0.84 3.29; B 1.35 1.34 -3.05"}, "host_atoms_displaced_over_1_Å_at_the_start": {"B": 1}, "rise_in_the_cell's_pressure_on_insertion_GPa": 2.2, "estimated_change_at_a_relaxed_volume_eV": {"solution_energy": -0.08, "barrier": -0.04}, "at_the_top": {"neighbours": {"B": {"count": 4, "shortest_Å": 1.86, "mean_Å": 2.08}, "Ta": {"count": 7, "shortest_Å": 2.56, "mean_Å": 2.97}}, "charge_e": 0.3, "volume_Å³": 10.4, "moment_μB": 0.0}, "moving_most_across_the_top": "the guest", "at_the_end": {"neighbours": {"B": {"count": 3, "shortest_Å": 2.0, "mean_Å": 2.01}, "Ta": {"count": 6, "shortest_Å": 2.57, "mean_Å": 2.77}}, "charge_e": 0.05, "volume_Å³": 10.7, "moment_μB": 0.0}, "jump_Å": 2.13, "neighbours_left_behind": 8, "other_atoms_that_moved_over_1_Å": ["B 1.7", "B 1.5"], "band": [[0.0, 0.0], [0.0, 0.09], [0.2, 0.1], [1.1, 0.83], [1.8, 0.5], [1.8, 0.53], [1.8, 0.62], [1.8, 0.69], [1.9, 0.71], [2.1, 0.48]], "other_bands'_tops_eV": ["1.88 (unfinished)", "1.99 (unfinished)", "2.18 (unfinished)"], "moved_with_spin": false, "rise_in_the_cell's_pressure_from_start_to_top_GPa": 0.52}}, {"cell": 2, "took_the_site_of_a_host_atom": "B", "solution_energy_eV": {"r²SCAN": 0.53, "PBEsol": 0.67, "RPBE": 0.68}, "barrier_eV": {"r²SCAN": 2.14, "PBEsol": 2.12, "RPBE": 2.09}, "top_over_the_element_eV": {"r²SCAN": 2.67, "PBEsol": 2.79, "RPBE": 2.77}, "end_over_start_eV": {"r²SCAN": 2.05}, "log10_of_the_hop's_rate_per_s": {"100 °C": {"r²SCAN": -16.0, "PBEsol": -15.8, "RPBE": -15.4, "spread": 0.6}, "400 °C": {"r²SCAN": -2.9, "PBEsol": -2.7, "RPBE": -2.5, "spread": 0.4}}, "in_r²SCAN": {"start's_distance_from_the_void_Å": 1.9, "at_the_start": {"neighbours": {"B": {"count": 2, "shortest_Å": 2.16, "mean_Å": 2.21}, "Ta": {"count": 7, "shortest_Å": 2.62, "mean_Å": 2.8}}, "charge_e": 0.0, "volume_Å³": 12.5, "moment_μB": 0.0, "atoms_near": "B -0.03 1.74 -1.28; B 0.00 -1.97 1.10; Ta 1.01 -2.01 -1.34; Ta -2.26 1.26 0.43; Ta 1.97 -0.99 1.45; B -0.39 2.64 0.10; Ta -1.15 0.09 -2.44; B -2.54 -0.90 -0.49; Ta -0.78 -0.43 2.76; B -2.42 -0.98 1.26; B 2.81 -0.87 -0.79; Ta 1.76 2.49 0.10; Ta 1.84 0.71 -2.34; B 2.97 0.73 -0.25; B -1.66 -2.10 -1.55; B -0.26 2.58 1.72; B 1.30 0.55 3.16; B -1.49 -2.43 1.96; B 1.08 -3.22 0.68; B -0.03 1.70 3.14"}, "host_atoms_displaced_over_1_Å_at_the_start": {"B": 6}, "rise_in_the_cell's_pressure_on_insertion_GPa": 3.44, "estimated_change_at_a_relaxed_volume_eV": {"solution_energy": -0.19, "barrier": -0.09}, "at_the_top": {"neighbours": {"B": {"count": 3, "shortest_Å": 2.01, "mean_Å": 2.14}, "Ta": {"count": 5, "shortest_Å": 2.48, "mean_Å": 2.67}}, "charge_e": 0.02, "volume_Å³": 12.4, "moment_μB": 0.0, "atoms_near": "B -0.68 1.37 -1.30; B 1.14 -0.76 1.66; B 0.00 0.41 2.23; Ta -1.15 -1.69 1.39; Ta 1.49 1.41 -1.53; B -0.87 2.32 0.98; Ta -2.55 -0.02 -1.04; Ta 1.59 -2.25 -0.14; B -0.36 0.45 -2.71; Ta 1.70 1.72 1.41; B -1.90 2.30 -0.49; B 2.60 -0.45 -1.75; B -0.39 -3.16 -0.36; B 2.88 -0.34 1.51; Ta -2.79 1.29 1.67; B -2.73 -2.21 -0.19"}, "moving_most_across_the_top": "B, 2.3 Å from the guest", "at_the_end": {"neighbours": {"B": {"count": 4, "shortest_Å": 2.03, "mean_Å": 2.17}, "Ta": {"count": 6, "shortest_Å": 2.5, "mean_Å": 2.8}}, "charge_e": -0.04, "volume_Å³": 12.5, "moment_μB": 0.0}, "jump_Å": 2.48, "neighbours_left_behind": 5, "other_atoms_that_moved_over_1_Å": ["B 1.3", "B 1.1"], "band": [[0.0, 0.0], [0.0, 0.11], [0.1, 0.22], [0.1, 0.28], [0.3, 0.46], [0.9, 1.16], [1.4, 1.64], [1.8, 1.86], [2.0, 2.13], [2.2, 2.01], [2.5, 1.96]], "other_bands'_tops_eV": ["4.56", "4.59", "2.29 (to no well)", "5.81 (unfinished)"], "moved_with_spin": false, "rise_in_the_cell's_pressure_from_start_to_top_GPa": 0.79}}, {"cell": 3, "solution_energy_eV": {"r²SCAN": 0.85, "PBEsol": 0.56, "RPBE": 0.91}, "barrier_eV": {"r²SCAN": 1.8, "PBEsol": 1.99, "RPBE": 1.61}, "top_over_the_element_eV": {"r²SCAN": 2.65, "PBEsol": 2.55, "RPBE": 2.52}, "end_over_start_eV": {"r²SCAN": 0.81, "PBEsol": 0.94, "RPBE": 0.74}, "log10_of_the_hop's_rate_per_s": {"100 °C": {"r²SCAN": -11.4, "PBEsol": -14.0, "RPBE": -8.9, "spread": 5.1}, "400 °C": {"r²SCAN": -0.3, "PBEsol": -1.8, "RPBE": 1.1, "spread": 2.9}}, "in_r²SCAN": {"start's_distance_from_the_void_Å": 0.1, "at_the_start": {"neighbours": {"B": {"count": 4, "shortest_Å": 2.03, "mean_Å": 2.22}, "Ta": {"count": 5, "shortest_Å": 2.53, "mean_Å": 2.74}}, "charge_e": 0.17, "volume_Å³": 11.2, "moment_μB": 0.0, "atoms_near": "B -1.86 -0.78 -0.25; B 1.22 -0.42 1.72; B -0.50 -0.11 2.20; B 1.67 -1.66 0.67; Ta -0.89 -0.07 -2.36; Ta 0.88 1.81 1.54; B 1.27 -1.93 -1.06; B -0.85 2.40 -0.22; B -1.75 -1.29 1.44; Ta 2.63 0.09 -0.41; Ta -2.38 1.05 1.32; Ta -1.03 -2.81 -0.69; B -3.01 0.11 -1.00; B -0.86 2.35 -1.97; B 1.78 0.75 -2.68; B 1.14 -3.12 0.21; Ta 0.17 -2.44 2.38; B 0.28 -2.35 -2.50; B 0.40 1.75 -2.99; Ta 1.60 2.85 -1.32; B -0.78 1.44 3.13"}, "host_atoms_displaced_over_1_Å_at_the_start": {}, "rise_in_the_cell's_pressure_on_insertion_GPa": 1.7, "estimated_change_at_a_relaxed_volume_eV": {"solution_energy": -0.04, "barrier": -0.16}, "at_the_top": {"neighbours": {"B": {"count": 3, "shortest_Å": 2.14, "mean_Å": 2.22}, "Ta": {"count": 4, "shortest_Å": 2.42, "mean_Å": 2.66}}, "charge_e": 0.03, "volume_Å³": 12.9, "moment_μB": 0.0, "atoms_near": "B -0.72 1.20 -1.61; B 0.54 -2.12 0.28; B -0.02 -1.73 -1.55; Ta 1.89 -0.30 1.48; Ta -2.15 -0.68 -1.08; Ta 0.53 2.53 0.09; B -0.39 -0.23 -2.57; B -1.99 1.86 -0.62; B -1.95 1.97 1.13; B 0.71 -2.09 2.05; Ta -0.25 1.32 2.82; B 1.39 -2.56 -1.14; B 0.18 -0.86 3.05; B -2.76 -1.16 1.11; B 1.87 1.79 1.98; B 2.76 1.84 0.56; B -1.29 -2.79 -1.40; Ta 3.22 0.63 -1.22; B -1.03 2.93 -1.81; Ta 0.98 1.65 -3.05"}, "moving_most_across_the_top": "the guest", "at_the_end": {"neighbours": {"B": {"count": 4, "shortest_Å": 2.1, "mean_Å": 2.2}, "Ta": {"count": 6, "shortest_Å": 2.54, "mean_Å": 2.69}}, "charge_e": -0.17, "volume_Å³": 12.6, "moment_μB": 0.0}, "jump_Å": 2.92, "neighbours_left_behind": 7, "other_atoms_that_moved_over_1_Å": ["B 2.2", "B 1.1"], "band": [[0.0, 0.0], [0.1, 0.57], [0.2, 0.25], [0.2, 0.43], [0.1, 0.51], [0.2, 0.4], [0.1, 1.08], [0.2, 1.13], [0.6, 0.85], [1.8, 1.69], [2.9, 0.59]], "other_bands'_tops_eV": ["1.92", "1.92 (unfinished)", "2.16 (unfinished)"], "proposed_paths_that_gave_no_band": 1, "moved_with_spin": false, "rise_in_the_cell's_pressure_from_start_to_top_GPa": 1.96}}, {"cell": 3, "solution_energy_eV": {"PBEsol": 0.84, "RPBE": 1.18}, "barrier_eV": {"PBEsol": 2.05, "RPBE": 1.97}, "top_over_the_element_eV": {"PBEsol": 2.89, "RPBE": 3.15}, "end_over_start_eV": {"PBEsol": 1.94, "RPBE": 1.87}, "log10_of_the_hop's_rate_per_s": {"100 °C": {"r²SCAN": -15.8, "PBEsol": -14.8, "RPBE": -13.7, "spread": 2.1}, "400 °C": {"r²SCAN": -2.8, "PBEsol": -2.2, "RPBE": -1.6, "spread": 1.2}}, "in_r²SCAN": {"start's_distance_from_the_void_Å": 0.8, "at_the_start": {"neighbours": {"B": {"count": 5, "shortest_Å": 2.05, "mean_Å": 2.22}, "Ta": {"count": 6, "shortest_Å": 2.62, "mean_Å": 2.85}}, "charge_e": 0.37, "volume_Å³": 10.2, "moment_μB": 0.0, "atoms_near": "B -1.65 -0.67 -1.01; B -0.41 0.61 2.06; B 1.40 0.91 1.42; B 2.12 -0.47 0.57; B -0.27 1.89 -1.51; B -0.70 -2.08 -1.41; Ta 2.08 1.31 -0.91; B -1.13 -1.11 2.15; Ta -2.41 0.52 1.05; Ta -0.30 -0.11 -2.73; Ta 0.09 2.73 0.75; Ta 1.14 -2.53 0.64; B -1.74 2.27 -0.46; B 0.95 -2.38 -1.71; B 1.99 -0.03 -2.69; Ta -2.12 -2.56 0.41; B -1.84 1.88 -2.11; B -2.59 0.21 -2.33; B -3.33 -0.72 -0.99; B -1.42 2.10 2.51"}, "host_atoms_displaced_over_1_Å_at_the_start": {"B": 2}, "rise_in_the_cell's_pressure_on_insertion_GPa": 2.02, "estimated_change_at_a_relaxed_volume_eV": {"solution_energy": -0.06, "barrier": -0.05}, "at_the_top": {"neighbours": {"B": {"count": 3, "shortest_Å": 1.97, "mean_Å": 2.13}, "Ta": {"count": 6, "shortest_Å": 2.52, "mean_Å": 2.8}}, "charge_e": 0.21, "volume_Å³": 11.5, "moment_μB": 0.0}, "moving_most_across_the_top": "the guest", "at_the_end": {"neighbours": {"B": {"count": 3, "shortest_Å": 1.98, "mean_Å": 2.09}, "Ta": {"count": 6, "shortest_Å": 2.51, "mean_Å": 2.79}}, "charge_e": 0.18, "volume_Å³": 11.0, "moment_μB": 0.0}, "jump_Å": 2.8, "neighbours_left_behind": 8, "other_atoms_that_moved_over_1_Å": ["B 2.3", "B 1.4"], "band": [[0.0, 0.0], [0.1, 0.95], [0.1, 1.19], [0.1, 1.18], [0.1, 1.22], [0.1, 1.41], [0.1, 1.79], [0.5, 1.92], [1.4, 2.32], [2.0, 2.33], [2.8, 2.24]], "other_bands'_tops_eV": ["4.61", "4.80", "2.60 (unfinished)", "3.57 (unfinished)", "6.34 (unfinished)"], "moved_with_spin": false, "rise_in_the_cell's_pressure_from_start_to_top_GPa": 0.71}}], "run_times": ["a search for paths on the learned potential PET-MAD-S 1.6 (121 atoms): 3,361 s on 16 vCPUs (AMD EPYC).", "r²SCAN relaxations and elastic bands in our DFT code, for a guest in a void, 20 runs (121 atoms): 27 to 93 s each on one H100.", "searches for saddles and their ends with a learned potential, and not DFT, 10 runs (121 atoms): 48 to 161 s each on one shared H100.", "searches for lower electronic states, and single points in r²SCAN, PBEsol and RPBE, in our DFT code, 6 runs (121 atoms): 71 to 94 s each on one H100.", "a search for paths on the learned potential PET-MAD-S 1.6, 3 runs (121 atoms): 1,582 to 2,766 s each on 4 vCPUs (AMD EPYC, Intel Xeon).", "r²SCAN relaxation of an element's crystal in our DFT code (2 atoms): 9 s on 8 vCPUs (AMD EPYC).", "PBEsol relaxation of an element's crystal in our DFT code (2 atoms): 6 s on 8 vCPUs (AMD EPYC).", "RPBE relaxation of an element's crystal in our DFT code (2 atoms): 7 s on 8 vCPUs (AMD EPYC).", "searches for lower electronic states, and single points in r²SCAN, PBEsol and RPBE, in our DFT code, 3 runs (120 atoms): 27 to 29 s each on one H200."]}